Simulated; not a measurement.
{"formula": "ZnCoFe4O8", "space_group": "R3m", "property": "orbital make-up of the electronic states", "method": {"name": "r²SCAN+U (U = 2.3 eV on Co and 2.5 eV on Fe), with Löwdin's projections of the states", "program": "our DFT code", "known_error": "In our tests on eleven compounds of Cr to Ni, VASP's U, which acts on other orbitals than our DFT code's, gave the d states 1 to 9 points more of the valence edge, in one made the lowest empty state another band's, and moved the d states' centre up by up to 0.4 eV and the anion's p down by up to 0.6 in the five where those were compared, while another choice of orbitals often changes a share by 10 to 60% of itself."}, "notes": ["Our DFT code projects the states on free atoms' orbitals, made orthogonal by Löwdin's method, and our own script averages over energy, so counts and shares are approximate.", "A shell's centre is the mean energy of the middle 80% of its filled states, over all its element's atoms, and its marks are the means around their 10% and 90% points. Its count includes its share of the bonds, so a formally empty shell has one too.", "What a shell has below the lowest energy that is counted, as in the 2s bands of N, O and F, is left out, so its count can be short.", "In our tests against measurement (in arXiv:1505.05245 and arXiv:2007.11150), r²SCAN put the d states of Zn and Cd 1.6 to 3.2 eV too high.", "Energies are from the valence-band top, and states are counted down to −12 eV, or −17 for Zn 3d. A shell may have gaps between its marks, so its centre is a mean and needn't be a level. Weight in a distant band can pull a mark far out, and the centre too.", "The U lowers the filled states of the shell that it acts on and raises the empty ones, so these figures depend on its size.", "The shares of the highest filled and the lowest empty state are means over any states that are degenerate with them. Those within 0.3 eV can differ, since a flatter band nearby can outweigh that state.", "The rest of the states lies in shells that aren't named, such as most elements' outer s, or in no orbital, as between the atoms. Most metals' empty p shells aren't projected on, so their neighbours' counts and shares take in part of that weight.", "The remaining notes are on the crystal's structure and ground state.", "In our tests on oxides, the gap in r²SCAN with a U missed measured ones by 0.5 eV on average, and was about as often too wide as too narrow.", "r²SCAN+U can choose the wrong magnetic order, or give one to a crystal that really has none."], "caution": "The crystal's structure or ground state is in some doubt; see the notes after the results.", "structure": {"cell": {"a": 5.962, "c": 14.606}, "sites": [["Zn", "3a", 0, 0, 0], ["Co", "3a", 0, 0, 0.3766], ["Fe", "3a", 0, 0, 0.6218], ["Fe", "9b", 0.169, 0.831, 0.8318], ["O", "3a", 0, 0, 0.2413], ["O", "3a", 0, 0, 0.754], ["O", "9b", 0.1558, 0.8442, 0.0896], ["O", "9b", 0.1733, 0.8267, 0.5772]], "relaxed_in": "r²SCAN+U (U = 2.3 eV on Co and 2.5 eV on Fe)", "starting_structure": "a calculated one from the Materials Project"}, "values": {"filled_shells": {"Zn 3d": {"electrons_per_atom": 9.9, "centre_eV": -5.11, "lower_mark_eV": -6.1, "upper_mark_eV": -2.9}, "Co 3d": {"electrons_per_atom": 7.2, "centre_eV": -2.83, "lower_mark_eV": -5.6, "upper_mark_eV": -0.5}, "Fe 3d": {"electrons_per_atom": 5.7, "centre_eV": -6.48, "lower_mark_eV": -7.9, "upper_mark_eV": -2.6}, "O 2p": {"electrons_per_atom": 5.2, "centre_eV": -3.83, "lower_mark_eV": -6.8, "upper_mark_eV": -1.4}}, "shares_within_0.3_eV_of_the_valence_band_top_percent": {"O 2p": 46, "Co 3d": 44, "Fe 3d": 7, "Zn 3d": 2, "the rest": 1}, "shares_within_0.3_eV_of_the_conduction_band_bottom_percent": {"Fe 3d": 92, "O 2p": 6, "the rest": 2}, "shares_of_the_highest_filled_state_percent": {"O 2p": 52, "Co 3d": 39, "Fe 3d": 6, "Zn 3d": 2, "the rest": 1}, "shares_of_the_lowest_empty_state_percent": {"Fe 3d": 94, "O 2p": 3, "the rest": 2}, "other_spins_edge_below_the_valence_band_top_eV": 0.54, "other_spins_edge_above_the_conduction_band_bottom_eV": 0.37, "top_and_bottom_have_opposite_spins": true}, "ground_state": {"method": "r²SCAN+U", "program": "our DFT code", "energy_above_hull_meV_per_atom": 24, "magnetic_order": "ferrimagnetic"}, "notes_on_the_results": {"notes": ["The remaining notes are on the crystal's structure and ground state.", "Another structure of this formula, one from the Materials Project in space group F-43m, lies 18 meV per atom below the crystal.", "The electrons with a U may settle in several states, and this is the lowest that a search found in this cell."]}, "run_times": {"this_property": ["Our DFT code, r²SCAN+U single point with density of states (14 atoms, 5×5×5 k-mesh, 12×12×12 k-mesh for the density of states, spin-polarised): 56 s on 16 vCPUs (AMD EPYC)."]}}